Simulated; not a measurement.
{"formula": "LaPS", "space_group": "Pnma", "property": "spin–orbit splittings at the band edges", "method": {"name": "r²SCAN with spin–orbit coupling", "program": "dft", "known_error": "In our tests on 11 semiconductors with no atom heavier than tellurium, r²SCAN's split-off energies were typically 5% under the measured ones (in Carrier and Wei, arXiv:cond-mat/0403409), while its gaps are usually too narrow, and its spin splittings have had only one test against measurement (Sakano et al., arXiv:1205.3005)."}, "notes": ["The bands, and so the gap, were made self-consistent with spin–orbit coupling, with no atom moved.", "The crystal has an inversion, which with time reversal keeps every level twofold, so no band's spins are split.", "Coordinates of k are in the reciprocal axes of the conventional cell."], "caution": "The crystal's structure or ground state is in some doubt; see the notes after the results.", "structure": {"cell": {"a": 5.737, "b": 5.636, "c": 17.341}, "sites": [["La", "4c", 0.0162, 0.25, 0.1374], ["La", "4c", 0.4831, 0.25, 0.8503], ["P", "8d", 0.1878, 0.0498, 0.503], ["S", "4c", 0.0143, 0.25, 0.311], ["S", "4c", 0.4877, 0.25, 0.6801]], "relaxed_in": "r²SCAN", "starting_structure": "a calculated one from the Materials Project"}, "values": {"r²SCAN_gap_without_the_coupling_eV": 0.49, "r²SCAN_gap_with_the_coupling_eV": 0.49, "valence_top_at": "near k = (0.45, 0, 0)", "conduction_bottom_at": "Γ", "valence_spin_splitting_meV": 0, "valence_spin_splitting_coefficient_α_eV_Å": 0, "conduction_spin_splitting_meV": 0, "conduction_spin_splitting_coefficient_α_eV_Å": 0}, "ground_state": {"method": "r²SCAN", "program": "dft", "energy_above_hull_meV_per_atom": 0, "magnetic_order": "none"}, "notes_on_the_results": {"notes": ["Without the coupling, neither edge is a threefold level that lies clear of the other bands, so no split-off energy is given.", "The remaining notes are on the crystal's structure and ground state.", "Learned potentials relaxed some other structures of this formula and put them higher, and DFT didn't calculate them, so one may still be lower.", "In r²SCAN, a gap as narrow as this crystal's is often half the real one, or less."]}, "run_times": {"this_property": ["r²SCAN+SOC single point with band energies (24 atoms, 32 k-points, with a search for the band edges): 18 min on 16 vCPUs (AMD EPYC)."]}}